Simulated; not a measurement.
{"formula": "La2MnPd3Sn4", "space_group": "P-4m2", "property": "electric field gradients and quadrupole couplings", "method": {"name": "r²SCAN", "program": "our DFT code", "known_error": "In our tests on 74 crystals, none a known magnet or with a U, 83 quadrupole couplings lay typically 10% from the measured ones, but small ones can be far off, and in four salts with nearly degenerate d orbitals Fe's Mössbauer splittings were mostly 1.6 to 3 times too large."}, "notes": ["The gradients are for atoms at rest. Vzz is the tensor's principal value of largest size. A coupling is the size of eQVzz/h, for the isotope's tabulated quadrupole moment Q (Stone, IAEA, INDC(NDS)-0833, 2021). A site's number counts its element's sites in the structure's order.", "Spin–orbit coupling is left out, which can move the gradients at and beside Sn. In our tests it moved some heavy elements' by next to nothing, and Bi's in Bi₂Se₃ by over half.", "The gradients are those of the magnetic state, whose order, uneven filling of the orbitals or slight distortion can give a site a gradient or an asymmetry that the structure's symmetry forbids. Where it makes a site's atoms differ, the largest is given. An NQR line leaves out the hyperfine field of that order, which would split it.", "The remaining notes are on the crystal's structure and ground state.", "r²SCAN can give a metal moments that are too large, or that the real one lacks, and can choose the wrong order."], "caution": "Some of these results are doubtful; see the notes after them.", "values": {"sites": {"La": {"Vzz_1e21_V_per_m2": 4.98, "asymmetry": 0.05, "isotope": "139La", "quadrupole_coupling_size_MHz": 24.8, "highest_NQR_line_MHz": 5.32}, "Mn": {"Vzz_1e21_V_per_m2": -1.01, "asymmetry": 0.0, "Vzz_axis": "along c", "isotope": "55Mn", "quadrupole_coupling_size_MHz": 8.05, "highest_NQR_line_MHz": 2.42}, "Pd1": {"Vzz_1e21_V_per_m2": null}, "Pd2": {"Vzz_1e21_V_per_m2": -1.82, "asymmetry": 0.13, "isotope": "105Pd", "quadrupole_coupling_size_MHz": 29.0, "highest_NQR_line_MHz": 8.66}, "Sn1": {"Vzz_1e21_V_per_m2": -13.4, "asymmetry": 0.0}, "Sn2": {"Vzz_1e21_V_per_m2": -14.8, "asymmetry": 0.0}, "Sn3": {"Vzz_1e21_V_per_m2": -5.63, "asymmetry": 0.07}}}, "structure": {"cell": {"a": 4.532, "c": 11.19}, "sites": [["La", "2g", 0, 0.5, 0.2479], ["Mn", "1a", 0, 0, 0], ["Pd", "1b", 0.5, 0.5, 0], ["Pd", "2g", 0, 0.5, 0.6294], ["Sn", "1c", 0.5, 0.5, 0.5], ["Sn", "1d", 0, 0, 0.5], ["Sn", "2g", 0, 0.5, 0.8651]], "relaxed_in": "r²SCAN", "starting_structure": "a calculated one from the Alexandria database"}, "ground_state": {"method": "r²SCAN", "program": "our DFT code", "energy_above_hull_meV_per_atom": 11, "magnetic_order": "antiferromagnetic"}, "notes_on_the_results": {"notes": ["In 10²¹ V/m², Vzz comes out as −0.23 (asymmetry 0.00) at Pd1. That isn't given as a value, since it changes much with the k-points.", "By Löwdin's projections, Mn's d orbitals hold 5.46 electrons, and dxy + dx²−y² − (dxz + dyz)/2 − dz² is +0.01, with z along the axis of Vzz. These counts move charge from anions to cations, so they compare only between sites with like neighbours, and to about 0.03 electron. A positive imbalance makes Vzz more positive, but uneven p orbitals, which aren't counted, often outweigh it.", "The gradient at Pd2 is what is left of large parts that cancel. In our repeats of gradients over 0.3 × 10²¹ V/m² that passed our other checks, our DFT code's and VASP's sizes differed by over a quarter at 3 of 36 sites of Pd and 12 of 55 of Pt.", "At La, Pd2, Sn1, Sn2 and Sn3, a coarser mesh of k-points may change the gradient by up to a quarter, or by 0.04 × 10²¹ V/m² where it is small."]}, "run_times": {"this_property": ["Our DFT code, r²SCAN single point with electric field gradients, 2 runs (20 atoms, spin-polarised): 73 s (256 k-points) and 2.6 min (392 k-points) on 16 vCPUs (AMD EPYC).", "Our DFT code, r²SCAN single point (20 atoms, 256 k-points, spin-polarised): 2.1 min on 16 vCPUs (AMD EPYC).", "Together these used 94 vCPU-minutes."]}}